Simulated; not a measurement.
{"formula": "YZn3P3", "space_group": "P6_3/mmc", "property": "elastic stiffness", "method": {"name": "r²SCAN, from the stresses under small strains with the atoms relaxed, at 0 K", "program": "dft", "known_error": "In our tests of r²SCAN on semiconductors and insulators without moments, the bulk modulus was typically 6% from the measured one (167 crystals), and the shear modulus 4%, mostly too high (57)."}, "caution": "Some of these results are doubtful; see the notes after them.", "values": {"bulk_modulus_GPa": null, "shear_modulus_GPa": null, "young_modulus_GPa": null, "poisson_ratio": null, "elastically_stable": null, "elastic_constants_GPa": null, "density_g_per_cm3": 4.64}, "structure": {"cell": {"a": 3.972, "c": 19.798}, "sites": [["Y", "2a", 0, 0, 0], ["Zn", "2c", "1/3", "2/3", 0.25], ["Zn", "4f", "1/3", "2/3", 0.629], ["P", "2d", "1/3", "2/3", 0.75], ["P", "4f", "1/3", "2/3", 0.0848]], "relaxed_in": "r²SCAN", "starting_structure": "a calculated one from the Materials Project"}, "ground_state": {"method": "r²SCAN", "program": "dft", "energy_above_hull_meV_per_atom": 0, "magnetic_order": "none"}, "notes_on_the_results": {"notes": ["A strain of about 1% moves atoms by up to 0.22 Å, too far for the stresses to be taken as linear in it, so there are no reliable elastic constants. The crystal is very soft along that motion, or unstable. Atoms of the site P1, counting that element's sites in the structure's order, move furthest, one of them roughly along [1−10], under the strain ε₁ = −0.2%, ε₂ = −0.8%, ε₄ = −0.8%, ε₅ = +1.3%, ε₆ = −0.9% (x along a and y in the plane of a and b).", "A linear fit to the stresses all the same gives, in GPa, C₁₁ = 171, C₁₂ = 66.4, C₁₃ = 31.4, C₃₃ = 151, C₄₄ = 38.9 (atoms relaxed under strains of about 1%, x along a and y in the plane of a and b). Hill's mean of those gives a bulk modulus of 82.7 GPa and a shear modulus of 49.2 GPa. These numbers may be far off, and don't count as results.", "The remaining notes are on the crystal's structure and ground state.", "In r²SCAN, a gap as narrow as this crystal's is often half the real one, or less."]}, "run_times": {"this_property": ["r²SCAN relaxation in a fixed cell for the elastic constants, 4 runs (14 atoms, 1,156 k-points): from 60 s (5 steps) to 8.7 min (14 steps) on 16 vCPUs (AMD EPYC), summing to 18 min."]}}